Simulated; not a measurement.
{"formula": "Sr3Zn2Bi4", "space_group": "C2/m", "property": "electric field gradients and quadrupole couplings", "method": {"name": "r²SCAN+rVV10", "program": "dft", "known_error": "In our tests on 74 crystals, 83 quadrupole couplings of various elements lay typically 10% from the measured ones, and within 25% four times in five, though small ones can be far off."}, "notes": ["The gradients are for atoms at rest. Vzz is the tensor's principal value of largest size. A coupling is the size of eQVzz/h, for the isotope's tabulated quadrupole moment Q (Stone, IAEA, INDC(NDS)-0833, 2021, and for Bi arXiv:2503.19488). A site's number counts its element's sites in the structure's order. The gradients are calculated with harder PAW data than usual, which can change the gradients at elements other than Bi by about a tenth.", "Spin–orbit coupling is left out, which can move the gradients at and beside Bi. In our tests it moved some heavy elements' by next to nothing, and Bi's in Bi₂Se₃ by over half."], "caution": "Some of these results are doubtful; see the notes after them.", "values": {"sites": {"Sr1": {"Vzz_1e21_V_per_m2": 4.29, "asymmetry": 0.11, "isotope": "87Sr", "quadrupole_coupling_size_MHz": 31.6, "highest_NQR_line_MHz": 5.27}, "Sr2": {"Vzz_1e21_V_per_m2": 3.46, "asymmetry": 0.13, "isotope": "87Sr", "quadrupole_coupling_size_MHz": 25.5, "highest_NQR_line_MHz": 4.24}, "Zn": {"Vzz_1e21_V_per_m2": 1.52, "asymmetry": 0.13, "isotope": "67Zn", "quadrupole_coupling_size_MHz": 4.48, "highest_NQR_line_MHz": 1.34}, "Bi1": {"Vzz_1e21_V_per_m2": 26.1, "asymmetry": 0.68, "Vzz_axis": "at 55° to its shortest bond (to Zn)", "isotope": "209Bi", "quadrupole_coupling_size_MHz": 266, "highest_NQR_line_MHz": 42.7}, "Bi2": {"Vzz_1e21_V_per_m2": 63.5, "asymmetry": 0.99, "isotope": "209Bi", "quadrupole_coupling_size_MHz": 648, "highest_NQR_line_MHz": 99.0}}}, "structure": {"cell": {"a": 13.69, "b": 4.574, "c": 9.971, "beta": 115.48}, "sites": [["Sr", "2a", 0, 0, 0], ["Sr", "4i", 0.3704, 0, 0.307], ["Zn", "4i", 0.3072, 0, 0.6413], ["Bi", "4i", 0.0886, 0, 0.3953], ["Bi", "4i", 0.3005, 0, 0.9142]], "relaxed_in": "r²SCAN+rVV10", "starting_structure": "a calculated one from the Alexandria database"}, "ground_state": {"method": "r²SCAN+rVV10", "program": "dft", "energy_above_hull_meV_per_atom": 94, "magnetic_order": "none"}, "notes_on_the_results": {"notes": ["By Löwdin's projections, Bi1's p orbital along the axis of Vzz holds 1.27 electrons, and the two across it 1.41 each on average; Bi2's p orbital along the axis of Vzz holds 1.10 electrons, and the two across it 1.32 each on average. These counts move charge from anions to cations, so they compare only between sites with like neighbours, and to about 0.03 electron. In our tests such counts followed large changes of a gradient, but not always those of about 10%.", "At Sr1, Sr2 and Zn, a coarser mesh of k-points may change the gradient by up to a quarter, or by 0.04 × 10²¹ V/m² where it is small.", "Where the asymmetry is near 1, Vzz's sign and axis say little.", "The remaining notes are on the crystal's structure and ground state.", "Another structure of this formula, one from Alexandria in space group C2/m too but with its atoms arranged differently, lies 69 meV per atom below the crystal."]}, "run_times": {"this_property": ["r²SCAN+rVV10 single point with electric field gradients, 2 runs (9 atoms, 800 eV cutoff): 63 s (735 k-points) and 2.9 min (1,470 k-points) on 16 vCPUs (Intel Xeon).", "r²SCAN+rVV10 single point (9 atoms, 375 k-points): 21 s on 16 vCPUs (Intel Xeon).", "Together these used 68 vCPU-minutes."]}}